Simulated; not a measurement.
{"formula": "MoO3", "space_group": "Pnma", "property": "a dopant's or impurity's charge states, levels and formation energy", "of": {"defect": "Al on Mo's site"}, "series": ["Guests on Mo's site in MoO3 (Pnma)", "Al on Mo's site in different crystals"], "results": {"r²SCAN+rVV10": {"method": {"name": "r²SCAN+rVV10 supercell at one k-point, searched from several starting structures in PBEsol, corrected for its size, and set against HSE06's band edges", "program": "VASP 6.6.1 for the supercells and the alignment of the band edges, and our DFT code for the host's permittivities, gap in HSE06 and competing phases, with our own scripts for the search, the relaxations and the size correction", "known_error": "As it's run here, against 16 measured levels of s and p elements on a site (12 in Si or Ge), this method was 0.09 eV off on average, or 7% of the gap (34% at worst), where guessing mid-gap is 31% off. That passed our mark. It gave no value for 2 more. The tests of the method as it's run here weren't blind: the calculation, and our rules for which values count, were refined after results on those cases had been seen, though nothing was fitted to them. Formation energies were checked only for 8 interstitial 3d metals in Si, and were 0.43 eV (16%) from measured ones on average, and mostly too low.", "formation_energies": "They are VASP's, and aren't shifted to our DFT code's, since no repeat in that code gave one. Only one of the host's elements is set by our DFT code's formation energy of the host. VASP's PAW files here are lighter, and on 247 binary compounds such files' formation energies differed from our DFT code's by 2% on average, but by up to 0.6 eV an ion in oxides."}, "values": {"stable_charges": null, "transition_levels": null, "formation_energy_with_fermi_level_at_valence_band_top_eV": null, "formation_energy_with_fermi_level_in_mid_gap_eV": null}}, "HSE06": {"method": {"name": "HSE06 supercell at one k-point, with the atoms relaxed from where r²SCAN+rVV10 left them after a search in PBEsol, and also from where the other hybrid did, and corrected for its size", "program": "Our DFT code, after the semilocal runs in VASP 6.6.1, with our own scripts for the search, the relaxations and the size correction", "known_error": "As it's run here, against 18 measured levels of s and p elements on a site (13 in Si or Ge), this method was 0.08 eV off on average, or 9% of the gap (36% at worst), and mostly too high, where guessing mid-gap is 32% off. That passed our mark. The tests of the method as it's run here weren't blind: the calculation, and our rules for which values count, were refined after results on those cases had been seen, though nothing was fitted to them."}, "values": {"stable_charges": null, "transition_levels": null}}, "DD-RSH-CAM": {"method": {"name": "DD-RSH-CAM supercell at one k-point, with the atoms relaxed from where r²SCAN+rVV10 left them after a search in PBEsol, and also from where the other hybrid did, and corrected for its size", "program": "Our DFT code, after the semilocal runs in VASP 6.6.1, with our own scripts for the search, the relaxations and the size correction", "known_error": "As it's run here, against 16 measured levels of s and p elements on a site (13 in Si or Ge), this method was 0.10 eV off on average, or 10% of the gap (42% at worst), and mostly too high, where guessing mid-gap is 31% off. That passed our mark. It gave no value for 2 more. The tests of the method as it's run here weren't blind: the calculation, and our rules for which values count, were refined after results on those cases had been seen, though nothing was fitted to them."}, "values": {"stable_charges": null, "transition_levels": null}}}, "agreement": "No functional gave this defect settled charges or levels, so there are none to compare. At a charge of +1 the two hybrids ended in different structures. Each tried the other's only where its notes say so, and no value of r²SCAN+rVV10's comes from either. At a charge of +1 their spins differ, with a net moment of 0 μB in r²SCAN+rVV10, 2 μB in HSE06 and 2 μB in DD-RSH-CAM.", "explaining_quantities": {"about": "These are for the first supercell, and the charges that came out stable, except those whose energy is only an estimate. Each functional relaxes from the last one's structure, and stops once it's predicted to gain under 8 meV more (16 in r²SCAN, after its first step), so distances may be a few hundredths of an Å off its own minimum, or still the last one's. One k-point can split bonds that should be equal, by as much as 6% for a soft centre in a narrow gap, and so a splitting of that size doesn't show a real distortion. A guest's move off its site may be false too. Orbitals are Kohn–Sham ones at the supercell's one k-point, which misses the band edges, and count from that functional's own valence-band top with no correction for the cell's charge, so they aren't transition levels. The nearest atoms needn't all be bonded.", "host_band_edges_on_r²SCAN+rVV10's_structure_with_the_mean_potentials_aligned": {"r²SCAN+rVV10": {"valence_band_top_eV": 0.0, "conduction_band_bottom_eV": 2.3}, "HSE06": {"valence_band_top_eV": -0.65, "conduction_band_bottom_eV": 2.59}}, "r²SCAN+rVV10": {"moments_and_shares": "within VASP's atomic spheres", "nearest_atoms_of_the_replaced_atom_Å": {"O": [1.67, 1.74, 1.94, 1.94]}, "by_charge": {"+1": {"is_settled": false, "nearest_atoms_Å": {"O": [1.78, 1.84, 1.84, 1.84, 1.97, 1.99]}, "guest_off_its_site_Å": 0.64, "largest_move_of_a_host_atom_Å": 1.13, "the_cell's_moment_μB": 0, "highest_filled_orbital": {"eV": -0.06, "percent_on_the_guest": 0}, "lowest_empty_orbital": {"eV": 0.04, "percent_on_the_guest": 0}}, "0": {"is_settled": false, "nearest_atoms_Å": {"O": [1.81, 1.86, 1.86, 1.86, 1.88, 1.97]}, "guest_off_its_site_Å": 0.62, "largest_move_of_a_host_atom_Å": 1.15, "the_cell's_moment_μB": 1, "moment_on_the_guest_μB": -0.01, "highest_filled_orbital": {"eV": 0.15, "percent_on_the_guest": 1}, "lowest_empty_orbital": {"eV": 2.19, "percent_on_the_guest": 0}}, "-1": {"is_settled": false, "nearest_atoms_Å": {"O": [1.79, 1.88, 1.88, 1.88, 1.94, 1.97]}, "guest_off_its_site_Å": 0.47, "largest_move_of_a_host_atom_Å": 1.14, "the_cell's_moment_μB": 0, "highest_filled_orbital": {"eV": 1.82, "percent_on_the_guest": 0}, "lowest_empty_orbital": {"eV": 2.4, "percent_on_the_guest": 0}}, "-2": {"is_settled": false, "nearest_atoms_Å": {"O": [1.79, 1.84, 1.91, 1.91, 2.07, 2.15]}, "guest_off_its_site_Å": 0.16, "largest_move_of_a_host_atom_Å": 0.24, "the_cell's_moment_μB": 1, "moment_on_the_guest_μB": -0.01, "highest_filled_orbital": {"eV": 1.54, "percent_on_the_guest": 0}, "lowest_empty_orbital": {"eV": 2.29, "percent_on_the_guest": 0}}}}, "HSE06": {"moments_and_shares": "Hirshfeld's and Voronoi's, in our DFT code", "nearest_atoms_of_the_replaced_atom_Å": {"O": [1.65, 1.72, 1.93, 1.93]}, "by_charge": {"+1": {"is_settled": false, "nearest_atoms_Å": {"O": [1.73, 1.79, 1.81, 1.81]}, "guest_off_its_site_Å": 0.94, "largest_move_of_a_host_atom_Å": 0.92, "the_cell's_moment_μB": 2, "moment_on_the_guest_μB": 0.02, "highest_filled_orbital": {"eV": -0.04, "percent_on_the_guest": 0}, "lowest_empty_orbital": {"eV": 2.71, "percent_on_the_guest": 2}}, "0": {"is_settled": false, "nearest_atoms_Å": {"O": [1.82, 1.84, 1.86, 1.87, 1.87, 1.97]}, "guest_off_its_site_Å": 0.61, "largest_move_of_a_host_atom_Å": 1.15, "the_cell's_moment_μB": 1, "moment_on_the_guest_μB": 0.01, "highest_filled_orbital": {"eV": 0.13, "percent_on_the_guest": 3}, "lowest_empty_orbital": {"eV": 3.66, "percent_on_the_guest": 0}}, "-1": {"is_settled": false, "nearest_atoms_Å": {"O": [1.76, 1.89, 1.89, 1.9, 1.9, 1.96]}, "guest_off_its_site_Å": 0.45, "largest_move_of_a_host_atom_Å": 1.15, "the_cell's_moment_μB": 0, "highest_filled_orbital": {"eV": 2.05, "percent_on_the_guest": 1}, "lowest_empty_orbital": {"eV": 3.57, "percent_on_the_guest": 0}}, "-2": {"is_settled": false, "nearest_atoms_Å": {"O": [1.77, 1.83, 1.92, 1.92, 2.02, 2.19]}, "guest_off_its_site_Å": 0.17, "largest_move_of_a_host_atom_Å": 0.25, "the_cell's_moment_μB": 1, "moment_on_the_guest_μB": 0.03, "highest_filled_orbital": {"eV": 1.5, "percent_on_the_guest": 2}, "lowest_empty_orbital": {"eV": 3.46, "percent_on_the_guest": 0}}}}, "DD-RSH-CAM": {"moments_and_shares": "Hirshfeld's and Voronoi's, in our DFT code", "nearest_atoms_of_the_replaced_atom_Å": {"O": [1.63, 1.7, 1.93, 1.93]}, "by_charge": {"+1": {"is_settled": false, "nearest_atoms_Å": {"O": [1.73, 1.79, 1.81, 1.81, 2.04]}, "guest_off_its_site_Å": 0.86, "largest_move_of_a_host_atom_Å": 1.77, "the_cell's_moment_μB": 2, "moment_on_the_guest_μB": 0.02, "highest_filled_orbital": {"eV": -0.05, "percent_on_the_guest": 0}, "lowest_empty_orbital": {"eV": 4.56, "percent_on_the_guest": 0}}, "0": {"is_settled": false, "nearest_atoms_Å": {"O": [1.81, 1.83, 1.85, 1.87, 1.87, 1.96]}, "guest_off_its_site_Å": 0.59, "largest_move_of_a_host_atom_Å": 1.16, "the_cell's_moment_μB": 1, "moment_on_the_guest_μB": 0.01, "highest_filled_orbital": {"eV": 0.27, "percent_on_the_guest": 4}, "lowest_empty_orbital": {"eV": 4.78, "percent_on_the_guest": 0}}, "-2": {"is_settled": false, "nearest_atoms_Å": {"O": [1.76, 1.81, 1.93, 1.93, 1.98]}, "guest_off_its_site_Å": 0.18, "largest_move_of_a_host_atom_Å": 0.25, "the_cell's_moment_μB": 1, "moment_on_the_guest_μB": 0.03, "highest_filled_orbital": {"eV": 1.6, "percent_on_the_guest": 2}, "lowest_empty_orbital": {"eV": 4.57, "percent_on_the_guest": 0}}}}}, "structure": {"host": {"relaxed_in": "r²SCAN+rVV10", "relaxed_by": "our DFT code", "cell": {"a": 13.764, "b": 3.678, "c": 3.904}, "sites": [["Mo", "4c", 0.1049, 0.25, 0.0773], ["O", "4c", 0.0888, 0.25, 0.5205], ["O", "4c", 0.2256, 0.25, 0.034], ["O", "4c", 0.4338, 0.25, 0.4997]], "starting_structure": "a measured one from the Crystallography Open Database"}, "defect_in_r²SCAN+rVV10": {"supercell_vectors_Å": [[0.0, 7.357, -7.807], [0.0, -7.357, -7.807], [-13.764, 0.0, 0.0]], "the_16_nearest_atoms_from_the_guest_by_charge_Å": {"+1, not settled": [["O", 0.36, 0.0, -1.75], ["O", -0.09, -1.83, 0.13], ["O", -1.83, 0.0, 0.06], ["O", -0.08, 1.83, 0.13], ["O", 1.54, 0.0, 1.23], ["O", 0.44, 0.0, 1.94], ["Mo", -2.43, -1.88, -0.19], ["Mo", -2.43, 1.88, -0.19], ["O", -2.2, -1.87, -1.91], ["O", -2.2, 1.88, -1.91], ["O", -2.2, -1.82, 1.98], ["O", -2.2, 1.82, 1.98], ["Mo", 0.51, 0.0, -3.52], ["O", 2.8, -1.73, -1.62], ["O", 2.8, 1.73, -1.62], ["Mo", 0.45, -3.62, 0.41]], "0, not settled": [["O", 0.34, 0.0, -1.77], ["O", -0.15, 1.85, 0.06], ["O", -0.15, -1.85, 0.06], ["O", -1.86, 0.0, 0.02], ["O", 1.47, 0.0, 1.18], ["O", 0.34, 0.0, 1.94], ["Mo", -2.44, 1.88, -0.23], ["Mo", -2.44, -1.88, -0.23], ["O", -2.22, 1.82, 1.94], ["O", -2.22, -1.82, 1.94], ["O", -2.23, -1.87, -1.96], ["O", -2.24, 1.88, -1.96], ["Mo", 0.48, 0.0, -3.54], ["Mo", 0.42, 3.62, 0.38], ["Mo", 0.42, -3.62, 0.38], ["O", 2.8, -1.73, -1.67]], "-1, not settled": [["O", 1.44, 0.0, 1.07], ["O", -0.26, -1.86, -0.04], ["O", 0.25, 0.0, -1.86], ["O", -0.26, 1.86, -0.04], ["O", -1.93, 0.0, -0.08], ["O", 0.25, 0.01, 1.96], ["Mo", -2.51, 1.86, -0.36], ["Mo", -2.51, -1.86, -0.36], ["O", -2.31, 1.85, 1.82], ["O", -2.31, -1.85, 1.82], ["O", -2.33, -1.85, -2.09], ["O", -2.33, 1.85, -2.09], ["Mo", 0.33, 3.62, 0.25], ["Mo", 0.33, -3.61, 0.25], ["Mo", 0.37, 0.0, -3.63], ["O", 2.72, -1.74, -1.81]], "-2, not settled": [["O", 1.78, 0.0, -0.18], ["O", -0.02, 0.0, 1.84], ["O", -0.41, 1.85, -0.22], ["O", -0.41, -1.85, -0.22], ["O", -2.05, 0.0, -0.27], ["O", 0.0, 0.0, -2.15], ["Mo", -2.64, 1.82, -0.61], ["Mo", -2.64, -1.83, -0.61], ["O", -2.5, 1.85, 1.59], ["O", -2.5, -1.86, 1.59], ["O", 2.48, 1.84, 1.79], ["O", 2.48, -1.84, 1.79], ["Mo", 0.15, 3.62, 0.01], ["Mo", 0.15, -3.62, 0.01], ["Mo", 0.25, 0.0, 3.68], ["O", 2.48, 1.82, -2.12]]}}}, "notes": {"on all the methods": ["Charges from +1 to −3 were calculated, in a supercell of 128 atoms whose images lie 10.7 Å apart. There, at one mean-value k-point, away from Γ, VASP relaxed 25 defect structures with PBEsol, and then, with r²SCAN+rVV10, the best at each charge that the defect held. A relaxation stops, often at its first step in the second functional, once it is predicted to gain under 4 meV more in the first or 8 meV in the second (16 after its first step), and that gain is counted. One that runs out of steps may have up to 50 meV left. The size correction (after Kumagai and Oba) uses a static permittivity of 7 to 29 by axis.", "Only the nearest neighbours are listed, so longer bonds may be left out.", "Every value leaves out spin–orbit coupling, which in r²SCAN+rVV10 hardly changes the host's gap.", "The host was relaxed with its symmetry kept. On a coarser k-mesh that both codes took, VASP's gap with the supercell's PAW files differs from our DFT code's in HSE06 by −0.014 eV (−0.4%), and in DD-RSH-CAM by −0.025 eV (−0.6%).", "DD-RSH-CAM's share of exact exchange comes from the electronic permittivity in r²SCAN, and wasn't made self-consistent. Fitted to the screening in the random-phase approximation on r²SCAN's bands, its inverse range is 1.38 Å⁻¹.", "The search can miss a lower structure. In the quickest 59 settled defects of a random sample, twelve further random starting structures at each charge that they held lowered the least energy at some Fermi level by over 0.1 eV in 8, in r²SCAN's first supercell, and by up to 1.3 eV (26% of that gap). This record's search had no such random structures.", "To scale any error here, 0.1 eV is 3.1% of this crystal's gap in HSE06. The tests and other runs of ours that the methods' notes cite mostly used earlier builds of the programs."], "on r²SCAN+rVV10": ["The band edges are HSE06's, by our DFT code, 3.2 eV apart, with the top placed by VASP. Aligned by the mean electrostatic potential, HSE06's valence-band top lies 0.66 eV below r²SCAN+rVV10's, and its conduction-band bottom 0.29 eV above r²SCAN+rVV10's, whose gap is 2.30 eV with the supercell's settings. Unless it is said below, a deep level stays put while those edges move, so its depth changes by that edge's shift.", "The defect's levels aren't settled, since at a charge of −3 a run didn't finish or didn't settle.", "The study goes on without counting those runs of the defect, so none of the numbers below is settled. That leaves no calculated state at a charge of −3, though one there may be stable. It may lie far lower, so any formation energy below may be far too high, and any charge beyond those that were calculated is a guess. As the Fermi level rises through the gap, the defect's charge goes from +1 to 0, then −1, then −2. (+1/0) lies 0.33 eV above the valence-band top and 2.92 eV below the conduction-band bottom. (0/−1) lies 2.79 eV above the valence-band top and 0.46 eV below the conduction-band bottom. (−1/−2) lies 2.90 eV above the valence-band top and 0.35 eV below the conduction-band bottom.", "At a charge of −2, with one unpaired electron and 90% of the atoms' spin on one O, it has 6 O at 1.79 to 2.15 Å, where Mo had 5 O at 1.67 to 2.18 Å. At a charge of −1, it has 6 O at 1.79 to 1.97 Å, where Mo had 4 O at 1.67 to 1.94 Å, and lies 0.5 Å off the site, and one O atom has moved 1.1 Å off its site, and two O have formed a bond of 1.49 Å. At a charge of 0, with one unpaired electron and 93% of the atoms' spin on two O, it has 6 O at 1.81 to 1.97 Å, where Mo had 4 O at 1.67 to 1.94 Å, and lies 0.6 Å off the site, and one O atom has moved 1.2 Å off its site, and two O have formed a bond of 1.36 Å. At a charge of +1, it has 6 O at 1.78 to 1.99 Å, where Mo had 4 O at 1.67 to 1.94 Å, and lies 0.6 Å off the site, and one O atom has moved 1.1 Å off its site, and two O have formed a bond of 1.31 Å.", "Formation energy, not settled: 3.39 eV with the Fermi level in mid-gap (3.06 eV at the valence-band top and 2.59 eV at the conduction-band bottom), under the conditions of growth that favour the defect most, with chemical potentials, counted from the elements at 0 K, of −6.91 eV for Al and −4.98 eV for Mo, in equilibrium with O₂ gas at 1000 K and 1 bar and solid Al₂Mo₃O₁₂ from the Materials Project.", "At a charge of −1 the defect can capture a hole from the valence-band top, which frees 2.79 eV. Its luminescence isn't settled, since its levels aren't, so these numbers are only for information. The atoms then move, by 2.4 amu^½ Å in mass-weighted distance, and give 1.14 eV to phonons, so the emission peaks at 1.66 eV. Of that relaxation, 0.21 eV is the correction for the cell's size, mostly for the ions' polarisation beyond it. The motion and its forces are only those within the cell. By the forces that set off that motion, the phonons' mean energy is 76 meV, and so the Huang–Rhys factor is 15. That makes the band 0.69 eV wide at half its height in the cold, and 0.73 eV at 300 K. The two states' parabolas cross 0.61 eV up, which is the classical barrier to capture without light. Any error in HSE06's gap passes into these energies.", "At a charge of −3 at least one starting structure didn't settle, or moved atoms too far out for this cell, and is left out. (+1/0) lies inside r²SCAN+rVV10's own valence band, and is in the gap only if it really stays put while that edge moves to HSE06's.", "The chemical potentials rest on energies at 0 K in r²SCAN+rVV10, by our DFT code, of the elements, the host and any competing phases, each relaxed within its symmetry and searched for lower magnetic states in small cells. Those phases were picked from lists of known and predicted crystals by earlier calculations and learned potentials' estimates, so one may have been missed. Unmeasured cells that seem to be only the host with a little of the guest weren't counted.", "By these energies, which may misrank them, this crystal lies at least 24 meV per atom above another form of its formula. Competing phases that are at least four fifths that formula were raised by as much for that part of their atoms, or that difference would count many times over.", "This Al has no valence electron left to give once the defect's charge is −3, so at −1 and +1 the further holes are on the host's atoms."], "on HSE06": ["The defect's levels aren't settled, since at a charge of −3 a run didn't finish or didn't settle. The study goes on without counting those runs of the defect, so none of the numbers below is settled. That leaves no calculated state at a charge of −3, though one there may be stable. It may lie far lower, so any formation energy below may be far too high, and any charge beyond those that were calculated is a guess.", "Our DFT code then relaxed the perfect cell and five of the defect's structures in HSE06, on the same lattice but without dispersion forces. The perfect cell's atoms moved by up to 0.05 Å, which gained 0.64 eV, and the defect's structures were given the same moves beforehand. The valence-band top and the gap of 3.52 eV are HSE06's by our DFT code for the crystal's own cell, whose atoms were relaxed likewise, but on a k-mesh and with its symmetry kept. That widened the gap by 0.27 eV.", "At each structure's end our DFT code searched for a lower electronic state, with the net spin free. The atoms were held in that search, so it can miss a state that is lower only once they have moved. For the states that count it found none more than 0.03 eV lower.", "At a charge of +1 the defect was also relaxed from the structure and spin that it has in DD-RSH-CAM, which gave the state that counts, whose gain on relaxing is from there.", "As the Fermi level rises through the gap, the defect's charge goes from +1 to 0, then −1, then −2. (+1/0) lies 1.19 eV above the valence-band top and 2.33 eV below the conduction-band bottom. (0/−1) lies 3.13 eV above the valence-band top and 0.39 eV below the conduction-band bottom. (−1/−2) lies 3.21 eV above the valence-band top and 0.31 eV below the conduction-band bottom.", "Counting from the valence-band top, the study from r²SCAN+rVV10's energies, in HSE06's gap of 3.25 eV on r²SCAN's structure, has (+1/0) at 0.33 eV; (0/−1) at 2.79 eV; (−1/−2) at 2.90 eV.", "At a charge of −2, with one unpaired electron and 89% of the atoms' spin on one O, it has 5 O at 1.77 to 2.02 Å, where Mo had 4 O at 1.65 to 1.93 Å. At a charge of −1, it has 6 O at 1.76 to 1.96 Å, where Mo had 4 O at 1.65 to 1.93 Å, and lies 0.4 Å off the site, and one O atom has moved 1.1 Å off its site, and two O have formed a bond of 1.46 Å. At a charge of 0, with one unpaired electron and 95% of the atoms' spin on two O, it has 6 O at 1.82 to 1.97 Å, where Mo had 4 O at 1.65 to 1.93 Å, and lies 0.6 Å off the site, and one O atom has moved 1.1 Å off its site, and two O have formed a bond of 1.33 Å. At a charge of +1, with two unpaired electrons and 94% of the atoms' spin on two O, it has 4 O at 1.73 to 1.81 Å, where Mo had 4 O at 1.65 to 1.93 Å (of which 2 O are now 2.28 to 2.40 Å away), and lies 0.9 Å off the site, and one O atom has moved 0.9 Å off its site, and two O have formed a bond of 1.20 Å.", "The defect's own relaxation in HSE06 gained 0.06 eV at +1, 0.03 eV at 0, 0.02 eV at −1 and 0.03 eV at −2.", "At a charge of +1 the defect can capture an electron from the conduction-band bottom, which frees 2.33 eV. Its luminescence isn't settled, since its levels aren't, so these numbers are only for information. The atoms then move, by 4.1 amu^½ Å in mass-weighted distance, and give 2.08 eV to phonons, so the emission peaks at 0.25 eV. Of that relaxation, 0.21 eV is the correction for the cell's size, mostly for the ions' polarisation beyond it. The motion and its forces are only those within the cell. By the forces that set off that motion, the phonons' mean energy is 58 meV, and so the Huang–Rhys factor is 36. That makes the band 0.82 eV wide at half its height in the cold, and 0.91 eV at 300 K. The two states' parabolas cross 0.01 eV up, which is the classical barrier to capture without light. Any error in HSE06's gap passes into these energies.", "At a charge of −3 at least one starting structure didn't settle, or moved atoms too far out for this cell, and is left out.", "This Al has no valence electron left to give once the defect's charge is −3, so at −1 the further holes are on the host's atoms."], "on DD-RSH-CAM": ["The defect's levels aren't settled, since at a charge of −3 a run didn't finish or didn't settle. The study goes on without counting those runs of the defect, so none of the numbers below is settled. That leaves no calculated state at a charge of −3, though one there may be stable. It may lie far lower, so any formation energy below may be far too high, and any charge beyond those that were calculated is a guess.", "Our DFT code then relaxed the perfect cell and five of the defect's structures in DD-RSH-CAM, on the same lattice but without dispersion forces. The perfect cell's atoms moved by up to 0.10 Å, which gained 2.71 eV, and the defect's structures were given the same moves beforehand. The valence-band top and the gap of 4.65 eV are DD-RSH-CAM's by our DFT code for the crystal's own cell, whose atoms were relaxed likewise, but on a k-mesh and with its symmetry kept. That widened the gap by 0.53 eV. DD-RSH-CAM's share of exact exchange falls from 100% at short range to 20% at long range, which is the inverse of the crystal's electronic permittivity, and is half way between at 0.3 Å. Where a band edge is made of d levels whose shell isn't full, DD-RSH-CAM's gap can be far too wide: by 1 to 3 eV in the monoxides from MnO to NiO (Liu et al., 2020, J. Phys.: Condens. Matter 32, 015502). In our tests it is 0.7 eV too wide in TiO₂, whose shell is empty, and in LiCoO₂, whose cobalt has no moment, it is 6.5 eV where HSE06 gives 4.2.", "At each structure's end our DFT code searched for a lower electronic state, with the net spin free. The atoms were held in that search, so it can miss a state that is lower only once they have moved. At a charge of +1 the state that counts is that search's, with two unpaired electrons, and lies 0.89 eV below the state with no net spin from which the search began, which is part of its gain on relaxing.", "At a charge of +1 the defect was also relaxed from the structure and spin that it has in HSE06, which gave the state that counts, whose gain on relaxing is from there.", "As the Fermi level rises through the gap, the defect's charge goes from +1 to 0, then −2. (+1/0) lies 2.49 eV above the valence-band top and 2.16 eV below the conduction-band bottom. (0/−2) lies 3.96 eV above the valence-band top and 0.70 eV below the conduction-band bottom. It takes more than one electron at once (negative U), and there the charge −1 lies 0.15 eV higher.", "Counting from the valence-band top, the study from r²SCAN+rVV10's energies, in HSE06's gap of 3.2 eV, has (+1/0) at 0.33 eV; (0/−1) at 2.79 eV; (−1/−2) at 2.90 eV. That puts (+1/0) 2.92 eV, (0/−1) 0.46 eV and (−1/−2) 0.35 eV below HSE06's conduction-band bottom.", "At a charge of −2, with one unpaired electron and 91% of the atoms' spin on one O, it has 5 O at 1.76 to 1.98 Å, where Mo had 4 O at 1.64 to 1.93 Å. At a charge of 0, with one unpaired electron and 97% of the atoms' spin on two O, it has 6 O at 1.81 to 1.96 Å, where Mo had 4 O at 1.64 to 1.93 Å, and lies 0.6 Å off the site, and one O atom has moved 1.2 Å off its site, and two O have formed a bond of 1.30 Å. At a charge of +1, with two unpaired electrons and 96% of the atoms' spin on two O, it has 5 O at 1.73 to 2.04 Å, where Mo had 4 O at 1.64 to 1.93 Å (of which 1 O is now 2.75 Å away), and lies 0.9 Å off the site, and one O atom has moved 1.8 Å off its site, and two O have formed a bond of 1.17 Å.", "The defect's own relaxation in DD-RSH-CAM gained 0.94 eV at +1, 0.06 eV at 0, 0.07 eV at −1 and 0.10 eV at −2.", "At a charge of 0 the defect can capture a hole from the valence-band top, which frees 2.49 eV. Its luminescence isn't settled, since its levels aren't, so these numbers are only for information. The atoms then rearrange, by 9.4 amu^½ Å in mass-weighted distance, and give 2.37 eV to phonons, so the emission peaks at 0.13 eV. Of that relaxation, 0.20 eV is the correction for the cell's size, mostly for the ions' polarisation beyond it. The motion and its forces are only those within the cell. An atom moves by 1.5 Å or more, even to the nearest copy of the final structure. By the forces that set off that motion, the phonons' mean energy is 68 meV, and so the Huang–Rhys factor is 35. That makes the band 0.95 eV wide at half its height in the cold, and 1.02 eV at 300 K. The two states' parabolas cross 0.00 eV up, which is the classical barrier to capture without light. Any error in DD-RSH-CAM's gap passes into these energies.", "At a charge of −3 at least one starting structure didn't settle, or moved atoms too far out for this cell, and is left out."]}, "run_times": ["HSE06 single point, with a search for lower states, in our DFT code, 2 runs (128 atoms): 784 to 1,099 s each on 16 vCPUs (AMD EPYC).", "HSE06 relaxation, with a search for lower states, in our DFT code, 6 runs (128 atoms): 852 to 6,088 s each on 16 vCPUs (AMD EPYC).", "HSE06 band edges of the host in our DFT code (16 atoms): 18 s on 16 vCPUs (AMD EPYC).", "HSE06 relaxation of the host's own cell in our DFT code (16 atoms): 95 s on 8 vCPUs (AMD EPYC).", "HSE06 band edges of the host in our DFT code (16 atoms): 56 s on 8 vCPUs (AMD EPYC).", "DD-RSH-CAM single point, with a search for lower states, in our DFT code, 2 runs (128 atoms): 946 to 1,897 s each on 16 vCPUs (AMD EPYC).", "DD-RSH-CAM relaxation, with a search for lower states, in our DFT code, 6 runs (128 atoms): 1,158 to 9,624 s each on 16 vCPUs (AMD EPYC).", "DD-RSH-CAM band edges of the host in our DFT code (16 atoms): 22 s on 16 vCPUs (AMD EPYC).", "DD-RSH-CAM relaxation of the host's own cell in our DFT code (16 atoms): 188 s on 8 vCPUs (Intel Xeon).", "DD-RSH-CAM band edges of the host in our DFT code (16 atoms): 86 s on 8 vCPUs (AMD EPYC)."]}